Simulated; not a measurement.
{"property": "capture of carriers at a defect's level", "host": "wurtzite AlN", "formula": "AlN", "space_group": "P6_3mc", "defect": "Hf on a site of Al next to Y on a site of Al", "symbol": "Hf_Al–Y_Al", "level": "(+1/0)", "method": "Every value is calculated by DFT, and not measured, in our plane-wave PAW DFT code. Each is under its method's name: the screened hybrid HSE06; DD-r²SCAN, which is r²SCAN with a share of 1/ε∞ = 0.236 of unscreened exact exchange; the middle-range hybrid HISS; or plain r²SCAN, whose gap is too narrow. The cell has 160 sites, on r²SCAN's lattice, with one mean-value k-point and smooth cutoffs centred on 480 eV (HSE06 and HISS) and 510 eV (DD-r²SCAN and r²SCAN). Each charge's start came from a search of many sites, shapes and spins in r²SCAN and HSE06, on an earlier build. HSE06 relaxed those starts. To find two states that a downhill path joins, one charge's structure is then given the other charge and relaxed. Each method relaxed both states at those spins, and followed each along the line through the minima, with closed shells kept unpolarised. Lower electronic states were searched for at both minima's structures, and not at the other points. The points take a looser SCF tolerance than the default, which moved a test's energy by under 0.2 meV. Where the carrier leaves its orbital on the defect, the difference of the two curves is extended as a straight line. Levels have Kumagai and Oba's correction (Phys. Rev. B 89, 195205), and count from that method's own band edges. The ions beyond the cell are added, as a second vibration that a point charge displaces, to the relaxation energies, Huang–Rhys factors, light, barriers and cross-sections. Cross-sections follow Alkauskas, Yan and Van de Walle (Phys. Rev. B 90, 075202), on each method's anharmonic curves. All take HSE06's electron–phonon coupling with the bands within 26 meV of the edge, uncorrected for the cell's charge, and a point charge's Sommerfeld factor at HSE06's harmonic mean mass. That analysis is by our own code. There is no spin–orbit coupling, dispersion term, vibrational entropy or narrowing of the gap by vibrations.", "lab_check": {"result": "This kind missed most of the marks that were set before it was compared with measurements. Only its levels passed. The figures are HSE06's, mostly for Si, Ge and GaN, and no gate oxide or silicon nitride was checked.", "levels": "Passed in HSE06 and DD-r²SCAN, and missed in the other two. 55 of 57 were found, and missed by 0.13 eV on average (10% of the gap), and by up to 0.67. DD-r²SCAN's missed by 0.13, HISS's by 0.18 and r²SCAN's by 0.28. Differences within a host missed by 0.14 eV, which is 90% of their mean size, though those over 0.2 eV had the right sign in 93% of pairs. The only three in oxides (Ga₂O₃ and ZnO) were all about 0.4 eV too shallow (34 to 71% of their depth). HSE06's gaps of GaN and AlN are 8% too narrow, and the other hybrids' 5 to 16% too wide. Oxides' gaps may be further off.", "relaxation_energies": "Missed. 20 were too large by 0.17 eV on average (53% of the measured mean), as an offset and not a factor, and the other hybrids' were larger still. In GaN about 0.07 eV of that comes from how the measured ones are defined. Changes within a host were good to 28%, and those over 0.1 eV had the right sign in 96% of pairs. Ten phonon energies were 37% too low, largely as they leave out the ions beyond the cell.", "light": "Missed. All 16 energies were too low, by 0.45 eV on average (17%; DD-r²SCAN's missed by 12% and HISS's by 11%) and by up to 1.3 in ZnO, though changes over 0.2 eV within a host all had the right sign. Ten widths in GaN were within 11% on average, but their order was unreliable.", "cross_sections": "Missed badly. 30 of 44 got a value. The 16 that release under three times their relaxation energy were off by a median factor of 10, and by up to 10⁵. The other 14 were off by a median factor of about 6,000, and by up to 10¹⁰ or more, nearly all too low, as were all 7 at attractive centres.", "barriers": "Missed. The cross-sections' own had a value for only 11, which missed by 0.02 eV on average, or as much as their size. Of the 16 classical barriers on the curves, 8 were under 0.1 eV, and the rest were 0.12 to 2.3 eV. So a high barrier or a small cross-section here doesn't show that the real capture is slow."}, "known_error": "A random sample, of 69 levels of 25 defects, was repeated in HSE06 in a cell about twice as large, at one k-point. In gaps over 2 eV the levels moved by 0.3% of the gap on average, the relaxation energies by 1.5% of their mean and the barriers by 5% of theirs. In narrower gaps those were 1.3%, 7% and 27%, the last mostly in a few cases. Cross-sections typically moved under twofold, but at worst by over 10⁵ (in Ge). By the later, fuller set of those repeats, about one in nine distances between the minima, and one in seven Huang–Rhys factors, moved by 10% or more. Searching 26 crossings in all coordinates changed their barriers by about 20% of their mean, and lowered 5 by over 0.1 eV. In a small cell, VASP's HSE06 repeated 172 sums of the two relaxation energies to 0.3% of their mean in the wider gaps, and to 0.5% in the narrower. In one more it ended in another electronic state, and was 55% higher. A barrier that rests on an extended curve is rough. Searching 61 defects again, with three times the random moves, found a lower state at 7 of their 183 stable charges (4%).", "definitions": "Q is the mass-weighted distance along the straight line from the higher charge's minimum (x = 0) to the lower's (x = 1). A charge's relaxation energy is its energy at the other's structure above its own minimum. Its phonon energy is from the cell's curvature along Q about that minimum, and its Huang–Rhys factor counts the phonons in its relaxation. A barrier on the curves is the least classical energy at which the two states meet, with the carrier at its band's edge. Tunnelling or a crossing off the line can make a real activation energy far lower, and a repulsive centre's field adds to it. Marcus's is (released − λ)²/4λ, for the mean relaxation energy λ, where the two are within twofold. A capture is inverted if it releases more than the final charge's relaxation energy. Light's energies are vertical ones, between the level and that band's edge. They're given where they lie in the gap and both charges keep the carrier on the defect, and don't show that it glows. A width is at half height, for a Gaussian. It takes one vibration along the line for all those in the cell, and so is narrower than they would give wherever soft and stiff ones both take part. A cross-section is for direct capture by many phonons alone, into one final structure, and is the coefficient over √(3kT/m), with the density-of-states mass. It leaves out capture through excited or hydrogen-like states, other vibrations, Auger capture and light, so a real one can be far larger. The carrier is taken to be in its band, though many oxides trap holes by themselves. A host's atom between the sites, with an empty site beside it, has sometimes just swung aside by about 1 Å, with its bonds whole. A small v is a vacancy.", "notes_with_values_in_HSE06_unless_they_name_another_method": ["Some of these results are doubtful; see the notes after them."], "band_gap_eV": {"HSE06": 5.59, "DD-r²SCAN": 6.65, "HISS": 6.62, "r²SCAN": 4.91}, "level_above_valence_band_eV": {"HSE06": 4.61, "DD-r²SCAN": 5.13, "HISS": 5.15, "r²SCAN": 4.03}, "distance_between_the_minima_u½Å": {"HSE06": 2.23, "DD-r²SCAN": 2.33, "HISS": 2.29, "r²SCAN": 2.28}, "longest_move_of_an_atom_Å": {"HSE06": 0.14, "DD-r²SCAN": 0.14, "HISS": 0.14, "r²SCAN": 0.13}, "part_of_each_relaxation_energy_from_ions_beyond_the_cell_eV": 0.2, "states": [{"charge": 1, "net_spin_μB": 0, "structure_in_HSE06": "One Hf lies on a 4-fold site of Al, with 5 N at 2.01 to 2.77 Å. One Y lies on a 4-fold site of Al, with 5 N at 2.15 to 3.03 Å. Those two atoms are 3.26 Å apart.", "relaxation_energy_eV": {"HSE06": 0.92, "DD-r²SCAN": 1.02, "HISS": 1.02, "r²SCAN": 0.94}, "phonon_energy_meV": {"HSE06": 35, "DD-r²SCAN": 36, "HISS": 36, "r²SCAN": 35}, "Huang_Rhys_factor": {"HSE06": 23.0, "DD-r²SCAN": 25.0, "HISS": 24.0, "r²SCAN": 23.0}}, {"charge": 0, "net_spin_μB": 1, "structure_in_HSE06": "One Hf lies on a 4-fold site of Al, with 5 N at 2.01 to 2.81 Å. One Y lies on a 4-fold site of Al, with 5 N at 2.16 to 3.01 Å. Those two atoms are 3.09 Å apart.", "relaxation_energy_eV": {"HSE06": 0.73, "DD-r²SCAN": 0.83, "HISS": 0.81, "r²SCAN": 0.75}, "phonon_energy_meV": {"HSE06": 34, "DD-r²SCAN": 35, "HISS": 36, "r²SCAN": 34}, "Huang_Rhys_factor": {"HSE06": 17.0, "DD-r²SCAN": 20.0, "HISS": 19.0, "r²SCAN": 18.0}}], "electron_capture": {"reaction": "Hf_Al–Y_Al(+1) + e⁻ → Hf_Al–Y_Al(0)", "centre": "attractive", "energy_released_eV": {"HSE06": 0.98, "DD-r²SCAN": 1.52, "HISS": 1.47, "r²SCAN": 0.88}, "barrier_on_the_curves_eV": {"HSE06": 0.04, "r²SCAN": 0.01}, "Marcus's_barrier_eV": {"HSE06": 0.01, "DD-r²SCAN": 0.1, "HISS": 0.08, "r²SCAN": 0.0}, "emitted_light_eV": {"HSE06": 0.25, "DD-r²SCAN": 0.69, "HISS": 0.65, "r²SCAN": 0.13}, "its_width_at_0_K_eV": {"DD-r²SCAN": 0.42, "HISS": 0.42}, "absorbed_light_that_frees_the_carrier_eV": {"HSE06": 1.9, "DD-r²SCAN": 2.54, "HISS": 2.49, "r²SCAN": 1.82}, "doubts_on_the_cross_section": "With the coupling at Hf_Al–Y_Al(+1) instead, HSE06 gives 1.8e-15 cm². A value over 1.4e-13 cm² passes what s-wave scattering allows at 300 K, so it only shows that the capture is very fast.", "direct_multiphonon_cross_section_at_300_K_cm²": {"HSE06": 1.2e-13, "DD-r²SCAN": 2.3e-15, "HISS": 3.9e-15, "r²SCAN": 2.3e-13}, "its_range_among_the_hybrids_in_decades": 1.7, "in_HSE06": {"coupling_eV_per_u½Å": 0.057, "coupling_taken_at": "Hf_Al–Y_Al(0)", "Sommerfeld_factor_at_300_K": 11.0, "coefficient_at_300_K_cm³_per_s": 2.6e-06, "cross_section_cm²": {"150 K": 2.2e-13, "450 K": 9.2e-14}, "its_activation_energy_near_300_K_eV": -0.02}}, "hole_capture": {"reaction": "Hf_Al–Y_Al(0) + h⁺ → Hf_Al–Y_Al(+1)", "centre": "neutral", "energy_released_eV": {"HSE06": 4.61, "DD-r²SCAN": 5.13, "HISS": 5.15, "r²SCAN": 4.03}, "barrier_on_the_curves_eV": {"HSE06": "over 2.5", "DD-r²SCAN": "over 2.5", "HISS": "over 2.5", "r²SCAN": "over 2.5"}, "Marcus's_barrier_eV": {"HSE06": "over 2.5", "DD-r²SCAN": "over 2.5", "HISS": "over 2.5", "r²SCAN": "over 2.5"}, "emitted_light_eV": {"HSE06": 3.69, "DD-r²SCAN": 4.1, "HISS": 4.13, "r²SCAN": 3.09}, "its_width_at_0_K_eV": {"HSE06": 0.52, "DD-r²SCAN": 0.54, "HISS": 0.54, "r²SCAN": 0.52}, "absorbed_light_that_frees_the_carrier_eV": {"HSE06": 5.34, "DD-r²SCAN": 5.95, "HISS": 5.96, "r²SCAN": 4.78}, "doubts_on_the_cross_section": "In HSE06 the capture releases over three times its relaxation energy, where one vibration gives far too little, and other routes usually take over.", "direct_multiphonon_cross_section_at_300_K_cm²": {"HSE06": "under 1e-24", "DD-r²SCAN": "under 1e-24", "HISS": "under 1e-24", "r²SCAN": "under 1e-24"}, "in_HSE06": {"coupling_eV_per_u½Å": 0.022, "coupling_taken_at": "Hf_Al–Y_Al(+1)", "Sommerfeld_factor_at_300_K": 1.0}}, "agreement_between_methods": {"the_level_lies": {"in the gap's upper half": "HSE06, DD-r²SCAN, HISS and r²SCAN"}, "the_lower_barrier_on_the_curves_is": {"the electron's": "HSE06, DD-r²SCAN, HISS and r²SCAN"}, "the_electron's_capture_is": {"inverted": "HSE06, DD-r²SCAN, HISS and r²SCAN"}, "the_hole's_capture_is": {"inverted": "HSE06, DD-r²SCAN, HISS and r²SCAN"}, "range_of_λ_among_the_hybrids_as_percent_of_its_mean": 11}, "atoms_in_HSE06": {"orbital_that_takes_the_carrier": "By Löwdin's projections at x = 0.5 and one k-point, which can make like atoms differ, it has 43% on Hf1 (mostly d) and 20% on Y1 (mostly d), and 3% on the half of the atoms that is furthest from the defect.", "bonds_and_near_distances_that_change_most_Å_from_+1_to_0": ["Hf1–Y1 3.26 → 3.09", "N3–Hf1 2.019 → 2.095", "N1–Al2 1.881 → 1.818", "Al1–N4 1.958 → 1.896", "N1–Hf1 2.013 → 2.071", "N7–Y1 2.172 → 2.227", "N4–Hf1 2.045 → 2.091"], "columns": "atom | place at x = 0, in Å from the defect's middle | move to x = 1, in Å | moments at x = 0 and 1, in μB | Bader charges likewise", "nearest_atoms": ["Hf1 | 0.82 0.48 -1.33 | 0.00 -0.10 0.03 | 0.00 0.36 | 2.37 2.05", "Y1 | -0.82 -0.48 1.33 | 0.08 -0.01 -0.11 | 0.00 0.16 | 1.99 1.91", "N1 | 0.99 0.57 0.68 | 0.07 0.10 0.07 | 0.00 0.05 | -2.14 -2.20", "N2 | 2.48 -0.55 -1.81 | 0.03 -0.01 -0.01 | 0.00 0.00 | -2.27 -2.30", "N3 | 0.77 2.44 -1.81 | -0.02 -0.02 0.04 | 0.00 0.02 | -2.27 -2.33", "N4 | -0.92 -0.53 -1.70 | -0.08 0.00 -0.07 | 0.00 0.05 | -2.28 -2.36", "N5 | -2.57 0.57 0.67 | 0.02 0.01 0.00 | 0.00 0.00 | -2.35 -2.36", "N6 | -0.80 -2.52 0.66 | -0.02 -0.05 0.01 | 0.00 0.02 | -2.35 -2.38", "N7 | -0.79 -0.46 3.50 | 0.01 0.00 -0.05 | 0.00 0.01 | -2.35 -2.37", "Al1 | -0.85 -0.49 -3.65 | -0.02 0.01 -0.01 | 0.00 0.01 | 2.48 2.48", "Al2 | 0.81 2.32 1.36 | 0.02 0.04 0.02 | 0.00 0.01 | 2.48 2.48"]}, "curves_in_HSE06": {"columns": "x | Q in u½Å | the cell's energy in eV above its own minimum, of Hf_Al–Y_Al(+1) | of Hf_Al–Y_Al(0). Brackets mark a point that the curve leaves out, as one charge's electrons are changing their state there or before it, and a dash one that wasn't obtained.", "points": ["-1.91 | -4.26 | 2.598 | –", "-1.40 | -3.12 | 1.398 | –", "-0.91 | -2.04 | 0.599 | (1.579)", "-0.44 | -0.98 | 0.140 | 0.945", "0.00 | 0.00 | 0.000 | 0.530", "0.25 | 0.56 | 0.045 | 0.331", "0.50 | 1.12 | 0.181 | 0.158", "0.75 | 1.67 | 0.407 | 0.042", "1.00 | 2.23 | 0.722 | 0.000", "1.46 | 3.27 | 1.547 | 0.155", "1.91 | 4.26 | 2.613 | 0.609", "2.36 | 5.27 | 3.989 | 1.405", "2.84 | 6.34 | 5.725 | 2.602"]}, "host_crystal": {"primitive_cell_Å": ["3.1071 0.0000 0.0000", "-1.5536 2.6908 0.0000", "0.0000 0.0000 4.9789"], "supercell_matrix": [[-4, 0, 0], [1, -2, 2], [2, 5, 0]], "nearest_image_Å": 12.4, "means_over_directions_in_r²SCAN": {"optical_permittivity": 4.24, "static_permittivity": 8.23, "mean_longitudinal_optical_phonon_meV": 113}, "masses_of_one_band_and_valley_in_HSE06": {"electron": {"density_of_states": 0.3, "harmonic_mean": 0.3}, "hole": {"density_of_states": 1.6, "harmonic_mean": 0.64}}}, "notes_on_the_results": {"notes_with_values_in_HSE06_unless_they_name_another_method": ["This Hf_Al–Y_Al(0) lies 0.08 eV above the lowest that was found at that charge, and so is metastable. The level between the two charges' lowest states is at 4.53 eV from the valence band's edge."]}, "run_times": ["HSE06 relaxation and search for lower electronic states in our DFT code, 4 runs (160 atoms): 17 to 25 s each on one H100.", "HSE06 in our DFT code: both charges' relaxations, the points of both curves, and the searches for lower electronic states (160 atoms): 119 s on one H100.", "HSE06 relaxation of the perfect supercell, and band edges in the primitive cell, in our DFT code (160 atoms): 16 s on one H200.", "HSE06 electron–phonon couplings with the band edges in our DFT code (160 atoms): 88 s on one H100.", "DD-r²SCAN in our DFT code: both charges' relaxations, the points of both curves, and the searches for lower electronic states (160 atoms): 159 s on one H100.", "DD-r²SCAN relaxation of the perfect supercell, and band edges in the primitive cell, in our DFT code (160 atoms): 17 s on one H200.", "HISS in our DFT code: both charges' relaxations, the points of both curves, and the searches for lower electronic states (160 atoms): 225 s on one H100.", "HISS relaxation of the perfect supercell, and band edges in the primitive cell, in our DFT code (160 atoms): 34 s on one H200.", "r²SCAN in our DFT code: both charges' relaxations, the points of both curves, and the searches for lower electronic states (160 atoms): 559 s on 32 vCPUs (AMD EPYC 9755).", "r²SCAN relaxation of the perfect supercell, and band edges in the primitive cell, in our DFT code (160 atoms): 12 s on one H200."]}